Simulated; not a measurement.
{"property": "adsorption energy", "adsorbate": "La(iPrCp)3", "adsorbate_name": "tris(isopropylcyclopentadienyl)lanthanum", "adsorbate_formula": "C24H33La", "surface": "bare Cu(111)", "definition": "The energy of the slab with one adsorbate, less those of the relaxed clean slab and the free adsorbate, so that a negative one means binding. It has no zero-point, thermal or spin–orbit term.", "method": "Plane-wave PAW DFT, with a dipole correction and Gaussian smearing of 0.2 eV, extrapolated to none. r²SCAN+rVV10 relaxed the slabs at a cutoff of 570 eV with a shifted 2×2 mesh, and their energies are single points with a shifted 3×3 mesh. rev-vdW-DF2 and vdW-DF2 each relaxed the lowest structure and its references again, with no search of its own (so a looser form may be lower in it) and with the slab scaled to its own lattice, at 510 eV (570 for vdW-DF2). The free adsorbate is in a box, at Γ with 0.01 eV of smearing, relaxed from a conformer that the learned potential OrbMol chose. The DFT code's cutoffs are the middle of a smooth edge, and its single points have its search for lower electronic states. The slab's runs have no spin.", "slab": "The slab was cut from the bulk crystal, with 4 atomic layers. The lowest 2 are held at the bulk's places. Its pattern was then repeated in a wider cell. Its cell has 108 Cu, and one adsorbate on one side, which is 0.67 per nm².", "search": "The learned potential PET-MAD with D3 and another learned potential proposed poses from 240 starts and 48 further moves. DFT took a few steps in 14 trials, and went on to relax 5. The search was for the whole molecule, and didn't look for its reactions, whose products may lie much lower. A further search with PET-MAD, from 80 more starts, let the molecule's ligands slip on its metal, and DFT's trials include its best whole poses. Starts were put in contact, so a barrier may lie between the gas and a structure here.", "known_errors": "Against 16 measured energies of NH₃ and small organic molecules on Cu, Ag, Au and Pt, r²SCAN+rVV10 failed our check. It missed them by 0.22 eV on average (31% of their mean), always binding too strongly, and changes between like cases by 0.22 eV (42%). The other methods' errors in the energies were 11% in rev-vdW-DF2, 34% in vdW-DF2 and 55% in RPBE (4 cases). None of those adsorbates had La. Against the RPA on its own structures, on Cu, Ru, Mo and TiN, r²SCAN+rVV10 bound molecules more strongly by 0.42 eV on average (44%, in 38 cases), and atoms and radicals by 0.45 eV (12%, in 17). rev-vdW-DF2 did so by 21% and 13%. In 70 random cases, two searches that were at least as thorough as this one differed by over 0.05 eV in five (by up to 1.2 eV, or about 50%), and in a sixth only one of them found a minimum with the molecule whole. So a lower structure is missed in a few per cent or more. In 25 cases, 1.3 to 2 times the area moved the energy by 0.02 eV on average (1%), and 0.19 at most. On ten metallic faces two more held layers moved CO's and O's energies by 0.06 eV on average (2%), and by 0.13 at most.", "adsorption_energy_eV": {"r²SCAN+rVV10": -1.95, "rev-vdW-DF2": -1.51, "vdW-DF2": -1.05}, "agreement": "The 3 functionals agree on the sign. They span 0.90 eV, or 46% of r²SCAN+rVV10's value.", "log10_of_the_desorption_rate_per_s": {"about": "Only an estimate, which takes the binding energy for the barrier. Its prefactor of 1e16 per second is assumed, and could be off by two or three powers of ten. Each 0.1 eV of error in the energy is about another, and r²SCAN+rVV10 mostly binds too strongly, so the true rate is probably higher, and may lie outside the range. A reaction may come first.", "150 °C": {"r²SCAN+rVV10": -7, "range_over_the_functionals": [-7, 3]}, "300 °C": {"r²SCAN+rVV10": -1, "range_over_the_functionals": [-1, 7]}}, "in_r²SCAN+rVV10": {"geometry": {"about": "A bond here is a distance within 0.4 Å of the sum of two covalent radii, or 0.3 Å with H.", "binding": "2 of its C are each bonded to 1 Cu of the surface.", "bonds_to_the_surface": {"adsorbate C (which had bonds to 2 C, 1 H and 1 La) to surface Cu": {"ang": [2.29, 2.42], "bond_index_ICOBI": [0.1, 0.07]}}, "height_of_its_lowest_C_over_the_outermost_Cu_ang": 2.18, "its_most_changed_bonds_free_and_adsorbed_ang": {"La–C": [[2.844, 2.99], [2.825, 2.927], [2.85, 2.922], [2.847, 2.787]], "C–C": [[1.413, 1.433], [1.414, 1.427], [1.413, 1.425], [1.41, 1.42]], "C–H": [[1.096, 1.112], [1.081, 1.093], [1.097, 1.103], [1.093, 1.096]]}, "largest_move_in_the_slab_but_for_H_ang": {"Cu": 0.09}, "shortest_distance_to_its_periodic_images_ang": 2.99}, "parts_of_the_energy_eV": {"straining_the_slab": 0.06, "straining_the_adsorbate": 0.28, "between_its_periodic_images_without_the_slab": -0.06, "joining_the_two_in_those_shapes": -2.23}, "rVV10's_term_within_the_whole_eV": -1.28, "bader_charges_e": {"net_on_the_adsorbate's_atoms": 0.02, "at_its_closest_bonds_before_and_after": {"adsorbate C (which had bonds to 2 C, 1 H and 1 La)": [-0.14, -0.22], "surface Cu": [-0.03, 0.1]}}, "dipole_of_the_free_adsorbate_debye": 0.3, "work_function_clean_and_covered_eV": [4.94, 3.78], "d_band_centre_of_the_clean_site_from_the_fermi_level_eV": {"Cu": -2.6}, "other_relaxed_structures": [{"binding": "2 of its C are each bonded to 1 Cu of the surface.", "closest_bonds": ["adsorbate C (which had bonds to 2 C, 1 H and 1 La) to surface Cu, 2.27 Å", "adsorbate C (which had bonds to 2 C, 1 H and 1 La) to surface Cu, 2.45 Å"], "energy_from_the_same_zero_eV": -1.92}, {"binding": "1 of its C is bonded to 1 Cu of the surface.", "closest_bonds": ["adsorbate C (which had bonds to 2 C, 1 H and 1 La) to surface Cu, 2.25 Å"], "energy_from_the_same_zero_eV": -1.92}, {"binding": "Its C is near enough to the surface's Cu for a long or partial bond.", "closest_bonds": ["adsorbate C (which had bonds to 2 C, 1 H and 1 La) to surface Cu, 2.49 Å"], "energy_from_the_same_zero_eV": -1.66}], "structure": {"about": "In Å, from the slab's nearest atom, with z along the outward normal.", "cell_ang": [[13.081, 0.0, 0.0], [-6.541, 11.329, 0.0], [0.0, 0.0, 30.0]], "adsorbate": ["La 0.59 -1.49 4.98", "C 1.21 -3.33 2.80", "C 2.42 -2.61 2.90", "C 3.78 -3.17 3.20", "C 3.72 -4.56 3.82", "C 4.66 -2.22 4.00", "C 2.14 -1.26 2.52", "C 0.75 -1.16 2.21", "C 0.17 -2.46 2.37", "H 1.08 -4.39 3.00", "H 4.27 -3.30 2.21", "H 4.73 -4.94 3.99", "H 3.21 -5.28 3.16", "H 3.19 -4.55 4.78", "H 4.24 -2.04 5.00", "H 5.65 -2.65 4.12", "H 4.77 -1.26 3.50", "H 2.83 -0.43 2.57", "H 0.20 -0.22 2.11", "H -0.89 -2.69 2.37", "C -1.39 -2.11 6.82", "C -1.93 -2.58 5.59", "C -3.07 -1.93 4.84", "C -2.59 -0.64 4.15", "C -3.72 -2.86 3.82", "C -1.17 -3.70 5.19", "C -0.16 -3.92 6.16", "C -0.31 -2.94 7.17", "H -1.77 -1.27 7.39", "H -3.82 -1.64 5.58", "H -1.89 -0.87 3.33", "H -2.11 0.05 4.86", "H -3.41 -0.09 3.68", "H -4.09 -3.77 4.29", "H -3.03 -3.15 3.03", "H -4.56 -2.36 3.33", "H -1.33 -4.30 4.31", "H 0.56 -4.72 6.15", "H 0.29 -2.86 8.07", "C 0.45 1.09 6.08", "C 1.35 1.26 4.99", "C 1.17 2.15 3.78", "C -0.28 2.55 3.55", "C 2.05 3.40 3.90", "C 2.53 0.55 5.32", "C 2.35 -0.05 6.60", "C 1.07 0.30 7.07", "H -0.54 1.54 6.15", "H 1.52 1.61 2.89", "H -0.66 3.14 4.39", "H -0.94 1.69 3.41", "H -0.36 3.17 2.65", "H 3.11 3.13 4.01", "H 1.95 4.01 3.00", "H 1.76 3.99 4.76", "H 3.42 0.50 4.72", "H 3.09 -0.63 7.13", "H 0.64 0.02 8.01"], "nearest_atoms_of_the_slab": ["Cu 0.00 0.00 0.00", "Cu -0.01 -2.56 0.09", "Cu 4.39 -2.55 0.01", "Cu 2.23 -1.25 0.10", "Cu 0.01 2.51 0.03", "Cu 4.38 -5.07 0.03", "Cu -2.20 -3.81 0.01", "Cu 2.19 3.77 0.04", "Cu 2.21 1.29 0.01", "Cu 2.20 -3.84 0.01", "Cu 4.40 0.00 0.03", "Cu -2.21 -1.27 0.00", "Cu 6.55 -3.80 0.04", "Cu 0.01 5.02 0.04", "Cu -2.17 3.75 0.04", "Cu 0.00 -5.08 0.02", "Cu -4.36 -2.54 0.04", "Cu 2.19 -6.33 0.03", "Cu -2.18 1.24 0.03", "Cu 2.18 6.27 0.04", "Cu 6.55 -1.28 0.04", "Cu -4.36 -0.02 0.04"]}}, "as_the_other_functionals_relaxed_it": {"rev-vdW-DF2": {"lattice_longer_by_percent": 1.3, "binding": "1 of its C is bonded to 1 Cu of the surface.", "bond_from_its_C_to_Cu_ang": 2.39}, "vdW-DF2": {"lattice_longer_by_percent": 5.4, "binding": "No atom of it is within bonding distance of the surface, and it has no ordinary hydrogen bond.", "distance_from_its_C_to_Cu_ang": 2.87}}, "orbital_levels_from_the_vacuum_eV": {"about": "An empty level within 1.2 eV of the vacuum is left out.", "r²SCAN+rVV10": {"free_adsorbate": {"highest_filled": -4.98, "lowest_empty": -1.45}}}, "runs_below": "They are those on the slab with its adsorbate, and any that ran out of memory. The references' had like inputs, and are left out with their warnings. The first steps were stopped after six on purpose, which the DFT code can call a failure.", "run_times": ["relaxations with a learned potential, and not DFT (166 atoms): 65 s on one shared H100.", "search for poses with the learned potential PET-MAD-S 1.6.0 and D3, 2 runs (166 atoms): 2,825 to 3,575 s each on 16 vCPUs (AMD EPYC, Intel Xeon).", "r²SCAN+rVV10 first steps from several poses in the DFT code, 4 runs (166 atoms): 2,273 to 4,580 s each on 8 vCPUs (AMD EPYC, Intel Xeon).", "r²SCAN+rVV10 relaxation, 6 runs (166 atoms): 1,190 to 2,789 s each on 8 vCPUs (AMD EPYC).", "r²SCAN+rVV10 single point, 4 runs (166 atoms): 844 to 1,780 s each on 16 vCPUs (AMD EPYC, Intel Xeon).", "rev-vdW-DF2 relaxation (166 atoms): 1,482 s on 8 vCPUs (AMD EPYC).", "rev-vdW-DF2 single point (166 atoms): 138 s on 32 vCPUs (AMD EPYC).", "vdW-DF2 relaxation (166 atoms): 1,377 s on 16 vCPUs (AMD EPYC).", "vdW-DF2 single point (166 atoms): 105 s on 32 vCPUs (AMD EPYC).", "run in the DFT code that needed more memory, 2 runs: 50 to 155 s each on 8 vCPUs (AMD EPYC, Intel Xeon)."]}